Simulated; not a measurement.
{"formula": "Mn3RhAs4", "space_group": "P2/m", "property": "relaxed structure and formation energy", "method": {"name": "r²SCAN", "program": "dft", "known_error": "On magnetic metals in our tests, it missed measured formation enthalpies by 0.08 eV per atom and volumes by 2% on average. Its competing phases and elements may have used one too. Put on one zero, their energies agreed within 0.13 meV per atom in nine of ten, but about one magnetic run in fifty ended in another state."}, "notes": ["A learned potential took the relaxation's first steps, and DFT finished it. No distortion of lower symmetry was looked for, except any that an order of spins or orbitals brings, so the crystal may be unstable against one.", "The hull is built from a list of measured and predicted phases of these elements, in the same method. Most of those were relaxed by a learned potential and then loosely by DFT, which in a few left the potential's cell as it was.", "In our tests the cohesive energies of 22 transition metals missed by 0.4 eV per atom on average, and a compound carries its elements' errors in proportion.", "The states at the Fermi level are averaged over about 0.1 eV.", "A label such as Mn1 counts that element's sites, in the structure's order.", "r²SCAN can give a metal moments that are too large, or that the real one lacks, and can choose the wrong order.", "r²SCAN's large moments on Mn made several metals' volumes over 5% too large in our tests."], "caution": "Some of these results are doubtful; see the notes after them.", "values": {"formation_energy_eV_per_atom": -0.435, "energy_above_hull_meV_per_atom": 47, "cohesive_energy_eV_per_atom": 3.76, "band_gap_eV": 0.0, "states_at_fermi_level_per_eV_per_atom": 0.34, "unenhanced_sommerfeld_coefficient_mJ_per_K2_per_mol_of_atoms": 0.8, "density_g_per_cm3": 6.81, "volume_Å3_per_atom": 17.28, "magnetic_order": "ferromagnetic", "kind_of_order_is_decided_in_this_method": true, "net_moment_μB_per_formula_unit": 11.74, "dimensions_of_bonding": 3, "is_polar": false, "nearest_neighbours_Å": {"Rh–As": 2.54, "Mn–As": 2.56}, "neighbours": {"Mn1": "6 As (4 at 2.62 and 2 at 2.64 Å) and 2 Mn at 2.80 Å [MnAs₆ octahedron]", "Mn2": "6 As (2 at 2.56 and 4 at 2.57 Å) and 2 Mn at 2.80 Å [MnAs₆ octahedron, angles 85 to 95°]", "Mn3": "6 As (2 at 2.60 and 4 at 2.63 Å) and 2 Rh at 2.80 Å [MnAs₆ octahedron]", "Rh": "6 As (4 at 2.54 and 2 at 2.56 Å) and 2 Mn at 2.80 Å [RhAs₆ octahedron, angles 83 to 97°]", "As1": "2 Rh at 2.54 Å and 4 Mn (1 at 2.56, 2 at 2.63 and 1 at 2.64 Å)", "As2": "1 Rh at 2.56 Å and 5 Mn (2 at 2.57, 1 at 2.60 and 2 at 2.62 Å)"}, "shortest_distances_of_other_pairs_Å": {"Rh–Rh": 3.79}, "lowest_mixture_of_other_formulas": [{"formula": "MnAs", "space_group": "P6_3/mmc", "share_of_atoms": 0.625, "formation_energy_eV_per_atom": -0.446, "structure_is_from": "the Materials Project"}, {"formula": "RhAs2", "space_group": "P2_1/c", "share_of_atoms": 0.188, "formation_energy_eV_per_atom": -0.568, "structure_is_from": "the Materials Project"}, {"formula": "MnRhAs", "space_group": "P-62m", "share_of_atoms": 0.188, "formation_energy_eV_per_atom": -0.518, "structure_is_from": "the Materials Project"}], "energy_above_that_mixture_meV_per_atom": 47}, "structure": {"cell": {"a": 5.609, "b": 3.793, "c": 6.5, "beta": 90.16}, "sites": [["Mn", "1a", 0, 0, 0], ["Mn", "1d", 0.5, 0, 0], ["Mn", "1f", 0, 0.5, 0.5], ["Rh", "1h", 0.5, 0.5, 0.5], ["As", "2m", 0.2648, 0, 0.3374], ["As", "2n", 0.257, 0.5, 0.8333]], "relaxed_in": "r²SCAN", "before_relaxation": {"source": "a calculated one from the Open Quantum Materials Database", "space_group": "Pm", "cell": {"a": 5.562, "b": 3.493, "c": 6.07, "beta": 90.19}, "sites": [["Mn", "1a", 0, 0, 0], ["Mn", "1a", 0.4971, 0, 0.1079], ["Mn", "1b", 0.5104, 0.5, 0.4884], ["Rh", "1b", 0.0072, 0.5, 0.6123], ["As", "1a", 0.3175, 0, 0.7196], ["As", "1a", 0.7999, 0, 0.38], ["As", "1b", 0.2083, 0.5, 0.2166], ["As", "1b", 0.6897, 0.5, 0.8902]]}}, "notes_on_the_results": {"notes": ["The crystal's relaxation moved far from the starting structure.", "The crystal's relaxation began in space group Pm with 8 atoms in the primitive cell, and ended within 0.03 Å of the higher symmetry of space group P2/m.", "Through its 6 As, Mn1 shares faces with 2 Mn, edges with 6 Mn, and corners with 4 Mn (Mn–As–Mn 131°) and 8 Rh. Through its 6 As, Mn2 shares faces with 2 Mn, edges with 2 Mn and 4 Rh, and corners with 12 Mn (Mn–As–Mn 130 to 131°). Through its 6 As, Mn3 shares faces with 2 Rh, edges with 6 Mn, and corners with 8 Mn (Mn–As–Mn 130°) and 4 Rh. Through its 6 As, Rh shares faces with 2 Mn, edges with 4 Mn and 2 Rh, and corners with 12 Mn.", "The formation energy is relative to antiferromagnetic δ-Mn (lower in r²SCAN than its usual form), fcc Rh and black As (not its usual form).", "No other structure of this formula was found to lie lower."]}, "run_times": {"relaxation_and_ground_state": ["The learned potential PET-OMat, first guess at the structure, which DFT may not use (8 atoms): 9 s on 4 vCPUs (AMD EPYC).", "r²SCAN single point, 2 runs (spin-polarised): 25 s (8 atoms, 80 k-points) and 32 s (16 atoms, 36 k-points) on 4 vCPUs (AMD EPYC).", "r²SCAN single point, 26 runs (spin-polarised): from 13 s (8 atoms, 400 k-points, light settings) to 57 s (16 atoms, 192 k-points, light settings) on 16 vCPUs (AMD EPYC), summing to 11 min.", "r²SCAN relaxation, 8 runs (spin-polarised): from 38 s (8 atoms, 280 k-points, 6 steps) to 2.0 min (16 atoms, 150 k-points, 6 steps) on 16 vCPUs (AMD EPYC), summing to 9.3 min.", "r²SCAN single point (8 atoms, 320 k-points, spin-polarised, light settings): 46 s on 16 vCPUs (AMD EPYC).", "r²SCAN single point with band energies (8 atoms, 672 k-points, bands at 427 k-points, spin-polarised): 73 s on 16 vCPUs (AMD EPYC).", "Together these used 5.9 vCPU-hours."]}}